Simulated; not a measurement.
{"formula": "Zr3Co2IrGa3", "space_group": "P-62m", "property": "relaxed structure and formation energy", "method": {"name": "r²SCAN", "program": "dft", "known_error": "On magnetic metals in our tests, it missed measured formation enthalpies by 0.08 eV per atom and volumes by 2% on average. Its competing phases and elements may have used any of our builds. Put on one zero, their energies agreed within 0.13 meV per atom in nine of ten, but about one magnetic run in fifty ended in another state."}, "notes": ["A learned potential took the relaxation's first steps, and DFT finished it. No distortion of lower symmetry was looked for, except any that an order of spins or orbitals brings, so the crystal may be unstable against one.", "The values with spin–orbit coupling rest on a further run, with no atom moved and the spins started along c. All the others leave it out.", "The hull is built from a list of measured and predicted phases of these elements, in the same method. Most of those were relaxed by a learned potential and then loosely by DFT, which in a few left the potential's cell as it was.", "In our tests the cohesive energies of 22 transition metals missed by 0.4 eV per atom on average, and a compound carries its elements' errors in proportion.", "The states at the Fermi level are averaged over about 0.1 eV.", "Our list of phases has no other structure of this formula, so none was compared.", "r²SCAN puts the magnetic metals Cr, Fe and Co too low in energy beside many of their compounds, so one that has been made can seem unstable, most of all where that element is among its competing phases. In our tests, the formation energies of CoSb, Co₂P, Zr₂Co, HfCo₂, FeGe, FeSi and Cr₃Si lay about 0.1 to 0.2 eV per atom above measured ones, but those of Pt's alloys with Cr or Fe (CrPt₃, FePt, FePt₃ and Fe₃Pt) lay about as far below.", "r²SCAN can give a metal moments that are too large, or that the real one lacks, and can choose the wrong order."], "structure": {"cell": {"a": 7.037, "c": 3.387}, "sites": [["Zr", "3f", 0.4016, 0, 0], ["Co", "2d", "1/3", "2/3", 0.5], ["Ir", "1a", 0, 0, 0], ["Ga", "3g", 0.7253, 0, 0.5]], "relaxed_in": "r²SCAN", "before_relaxation": {"source": "a calculated one from the Open Quantum Materials Database", "space_group": "P-62m", "cell": {"a": 7.001, "c": 3.449}, "sites": [["Zr", "3f", 0.4058, 0, 0], ["Co", "2d", "1/3", "2/3", 0.5], ["Ir", "1a", 0, 0, 0], ["Ga", "3g", 0.7272, 0, 0.5]]}}, "values": {"formation_energy_eV_per_atom": -0.632, "energy_above_hull_meV_per_atom": 33, "cohesive_energy_eV_per_atom": 5.32, "band_gap_eV": 0.0, "states_at_fermi_level_per_eV_per_atom": 0.61, "unenhanced_sommerfeld_coefficient_mJ_per_K2_per_mol_of_atoms": 1.45, "density_g_per_cm3": 9.06, "volume_Å3_per_atom": 16.14, "magnetic_order": "antiferromagnetic", "kind_of_order_is_decided_in_this_method": true, "net_moment_μB_per_formula_unit": 0.0, "formation_energy_with_spin_orbit_eV_per_atom": -0.631, "band_gap_with_spin_orbit_eV": 0.0, "states_at_fermi_level_with_spin_orbit_per_eV_per_atom": 0.6, "dimensions_of_bonding": 3, "is_polar": false, "nearest_neighbours_Å": {"Ir–Ga": 2.57, "Co–Ga": 2.58, "Zr–Co": 2.73}, "neighbours": {"Zr": "4 Co at 2.73 Å, 1 Ir at 2.83 Å, 6 Ga (2 at 2.84 and 4 at 3.02 Å) and 2 Zr at 3.39 Å", "Co": "3 Ga at 2.58 Å and 6 Zr at 2.73 Å", "Ir": "6 Ga at 2.57 Å and 3 Zr at 2.83 Å", "Ga": "2 Ir at 2.57 Å, 2 Co at 2.58 Å and 6 Zr (2 at 2.84 and 4 at 3.02 Å)"}, "shortest_distances_of_other_pairs_Å": {"Ga–Ga": 3.35, "Co–Co": 3.39, "Ir–Ir": 3.39}, "lowest_mixture_of_other_formulas": [{"formula": "Co2ZrGa", "space_group": "Fm-3m", "share_of_atoms": 0.444, "formation_energy_eV_per_atom": -0.434, "structure_is_from": "the Materials Project"}, {"formula": "ZrIrGa", "space_group": "P-62m", "share_of_atoms": 0.333, "formation_energy_eV_per_atom": -0.932, "structure_is_by_analogy": true}, {"formula": "ZrGa", "space_group": "I4_1/amd", "share_of_atoms": 0.222, "formation_energy_eV_per_atom": -0.724, "structure_is_from": "the Materials Project"}], "energy_above_that_mixture_meV_per_atom": 33}, "notes_on_the_results": {"notes": ["The formation energy is relative to ω-Zr (lower in r²SCAN than its usual form), ferromagnetic fcc Co (lower in r²SCAN than its usual form), fcc Ir and α-Ga."]}, "run_times": {"relaxation_and_ground_state": ["The learned potential PET-OMat, first guess at the structure, which DFT may not use (9 atoms): 7 s on 4 vCPUs (Intel Xeon).", "r²SCAN single point, 5 runs (9 atoms): from 10 s (432 k-points, light settings) to 41 s (432 k-points, spin-polarised, light settings) on 4 vCPUs, summing to 2.3 min.", "r²SCAN single point, 6 runs (spin-polarised): from 18 s (18 atoms, 6×6×6 k-mesh, light settings) to 48 s (36 atoms, 108 k-points, light settings) on 16 vCPUs (AMD EPYC), summing to 3.0 min.", "r²SCAN relaxation, 3 runs (9 atoms, spin-polarised): from 15 s (297 k-points, 4 steps) to 26 s (735 k-points, 5 steps) on 16 vCPUs (AMD EPYC), summing to 61 s.", "r²SCAN single point, 3 runs (18 atoms, spin-polarised, light settings): from 56 s (6×6×6 k-mesh) to 86 s (216 k-points) on 16 vCPUs (AMD EPYC), summing to 3.8 min.", "r²SCAN single point with band energies (9 atoms, 735 k-points, bands at 204 k-points, spin-polarised): 61 s on 16 vCPUs (Intel Xeon).", "r²SCAN single point with density of states (9 atoms, 144 k-points, 1,152-point k-mesh for the density of states, spin-polarised): 16 s on 16 vCPUs (AMD EPYC).", "r²SCAN+SOC single point with density of states (9 atoms, 144 k-points, 1,152-point k-mesh for the density of states): 29 s on 16 vCPUs (AMD EPYC).", "Together these used 2.7 vCPU-hours."]}}